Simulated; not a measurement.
{"series": "Loss of OH from Hf(OH)Z3 as a radical, in the gas", "what_changes": "the ligand Z, which stays", "about": "These values are gathered from the members' own records, and the series may have further members that aren't given here. A pair of members is compared in the methods that have both. The methods disagree on it if two put it in opposite orders, each by more than any stated margin, and it's otherwise too close to tell if one is within that margin. Signs are counted likewise. A percentage is null where the mean size is within the margin. Agreement between methods doesn't show that they're right.", "quantities": [{"quantity": "the reaction's enthalpy at 298 K, in kJ/mol", "methods_and_checks": ["Single points, in Gaussian bases, on PBE0-D3(BJ) structures, with shared vibrational and spin–orbit terms. CCSD(T) is in a triple-zeta basis, with MP2's correction to quadruple zeta. A member may never have been made. The check that follows covers only the members that are marked as within it. On 30 measured transition metals' bond enthalpies (nearly all to F, Cl or methyl, and none of them to Zr or Hf), ωB97M-V is off by a mean of 18 kJ/mol (4.8%), and passes the marks that were set beforehand."], "members": [{"member": "HfF3(OH) (Z = F)", "ωB97M-V": 555.3, "PBE0-D3(BJ)": 537.9, "r²SCAN-D4": 541.6, "ωB97M(2)": 554.2, "CCSD(T)": 563.0}, {"member": "HfCl3(OH) (Z = Cl)", "ωB97M-V": 554.0, "PBE0-D3(BJ)": 539.9, "r²SCAN-D4": 544.2, "ωB97M(2)": 555.9, "CCSD(T)": 561.6}, {"member": "Hf(NMe2)3(OH) (Z = NMe2, dimethylamido)", "ωB97M-V": 558.2, "PBE0-D3(BJ)": 535.3, "r²SCAN-D4": 537.6, "ωB97M(2)": 556.0, "CCSD(T)": 557.6}, {"member": "Hf(OH)4 (Z = OH, hydroxo)", "ωB97M-V": 539.6, "PBE0-D3(BJ)": 521.2, "r²SCAN-D4": 524.1, "ωB97M(2)": 537.1, "CCSD(T)": 543.1}, {"member": "Hf(OH)(OMe)3 (Z = OMe, methoxo)", "ωB97M-V": 537.9, "PBE0-D3(BJ)": 518.7, "r²SCAN-D4": 520.1, "ωB97M(2)": 534.7, "CCSD(T)": 540.7}], "agreement": {"margin": 4.0, "all methods": {"on_each_member's_sign": {"agree": 5, "disagree": 0}, "on_each_pair's_order": {"agree": 6, "disagree": 1, "too_close_to_tell": 3}}, "PBE0-D3(BJ) against ωB97M-V": {"on_each_member's_sign": {"agree": 5, "disagree": 0}, "on_each_pair's_order": {"agree": 6, "disagree": 1, "too_close_to_tell": 3}, "mean_difference": -18.4, "mean_absolute_difference_as_percent_of_the_mean_size": 3.4, "mean_absolute_difference_in_changes_between_members_as_percent_of_their_mean_size": 34.5}, "r²SCAN-D4 against ωB97M-V": {"on_each_member's_sign": {"agree": 5, "disagree": 0}, "on_each_pair's_order": {"agree": 6, "disagree": 1, "too_close_to_tell": 3}, "mean_difference": -15.5, "mean_absolute_difference_as_percent_of_the_mean_size": 2.8, "mean_absolute_difference_in_changes_between_members_as_percent_of_their_mean_size": 45.6}, "ωB97M(2) against ωB97M-V": {"on_each_member's_sign": {"agree": 5, "disagree": 0}, "on_each_pair's_order": {"agree": 6, "disagree": 0, "too_close_to_tell": 4}, "mean_difference": -1.42, "mean_absolute_difference_as_percent_of_the_mean_size": 0.4, "mean_absolute_difference_in_changes_between_members_as_percent_of_their_mean_size": 20.6}, "CCSD(T) against ωB97M-V": {"on_each_member's_sign": {"agree": 5, "disagree": 0}, "on_each_pair's_order": {"agree": 6, "disagree": 0, "too_close_to_tell": 4}, "mean_difference": 4.2, "mean_absolute_difference_as_percent_of_the_mean_size": 0.8, "mean_absolute_difference_in_changes_between_members_as_percent_of_their_mean_size": 38.0}}}, {"quantity": "the length of the bond that breaks, in Å", "methods_and_checks": ["Relaxed in PBE0-D3(BJ), in the DFT code. On 33 measured gas-phase bond lengths, PBE0-D3(BJ) is off by a mean of 0.009 Å (0.5%), and passes the marks that were set beforehand."], "members": [{"member": "HfF3(OH) (Z = F)", "PBE0-D3(BJ)": 1.889}, {"member": "HfCl3(OH) (Z = Cl)", "PBE0-D3(BJ)": 1.87}, {"member": "Hf(NMe2)3(OH) (Z = NMe2, dimethylamido)", "PBE0-D3(BJ)": 1.945}, {"member": "Hf(OH)4 (Z = OH, hydroxo)", "PBE0-D3(BJ)": 1.926}, {"member": "Hf(OH)(OMe)3 (Z = OMe, methoxo)", "PBE0-D3(BJ)": 1.934}]}]}